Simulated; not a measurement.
{"formula": "W2Ru5GaB2", "space_group": "P4/mbm", "property": "orbital make-up of the electronic states", "method": {"name": "r²SCAN, with Löwdin's projections of the states", "program": "our DFT code", "known_error": "In our tests on 61 crystals, our DFT code and VASP agreed within 0.05 eV on a centre and 1 point on a share nine times in ten, but another choice of orbitals often changes a share by 10 to 60% of itself, and typically moves a centre by 0.1 eV, or by 0.3 for an early metal's d and 0.7 for a metal's p."}, "notes": ["Our DFT code projects the states on free atoms' orbitals, made orthogonal by Löwdin's method, and our own script averages over energy, so counts and shares are approximate.", "A shell's centre is the mean energy of the middle 80% of its filled states, over all its element's atoms, and its marks are the means around their 10% and 90% points. Its count includes its share of the bonds, so a formally empty shell has one too.", "Energies are from the Fermi level, and states are counted down to −12 eV, or −17 for W 5d, Ga 4s, Ga 4p and B 2p. A shell may have gaps between its marks, so its centre is a mean and needn't be a level. Weight in a distant band can pull a mark far out, and the centre too.", "Densities of states are of both spins, and are converged to about 5%, except beside narrow peaks and in dips. Those at the Fermi level are averaged over about 0.1 eV, so beside a steep edge they take in its tail.", "The rest of the states lies in shells that aren't named, such as most elements' outer s, or in no orbital, as between the atoms. Most metals' empty p shells aren't projected on, so their neighbours' counts and shares take in part of that weight.", "These states are calculated without spin–orbit coupling, which would split W 5d."], "values": {"filled_shells": {"W 5d": {"electrons_per_atom": 4.6, "centre_eV": -3.25, "lower_mark_eV": -6.0, "upper_mark_eV": -0.9}, "Ru 4d": {"electrons_per_atom": 7.3, "centre_eV": -3.38, "lower_mark_eV": -6.5, "upper_mark_eV": -1.1}, "Ga 4s": {"electrons_per_atom": 1.0, "centre_eV": -7.91, "lower_mark_eV": -9.7, "upper_mark_eV": -4.5}, "Ga 4p": {"electrons_per_atom": 2.2, "centre_eV": -4.13, "lower_mark_eV": -7.6, "upper_mark_eV": -1.7}, "B 2p": {"electrons_per_atom": 2.4, "centre_eV": -5.08, "lower_mark_eV": -7.2, "upper_mark_eV": -2.2}}, "states_at_the_fermi_level_per_eV_per_atom": 0.23, "mean_states_per_eV_per_atom_in_ranges_from_the_fermi_level": {"−1.5 to 0 eV": 0.61, "−0.3 to 0 eV": 0.25, "0 to 0.3 eV": 0.31, "0 to 1.5 eV": 0.65}, "shares_at_the_fermi_level_percent": {"Ru 4d": 52, "W 5d": 32, "B 2p": 4, "Ga 4p": 2, "the rest": 9}, "states_at_the_fermi_level_per_eV_per_atom_of_its_element": {"W 5d": 0.37, "Ru 4d": 0.24, "Ga 4s": 0.008, "Ga 4p": 0.048, "B 2p": 0.047}}, "structure": {"cell": {"a": 9.253, "c": 2.892}, "sites": [["W", "4g", 0.1784, 0.6784, 0], ["Ru", "2c", 0, 0.5, 0.5], ["Ru", "8j", 0.0675, 0.2162, 0.5], ["Ga", "2a", 0, 0, 0], ["B", "4g", 0.3747, 0.8747, 0]], "relaxed_in": "r²SCAN", "starting_structure": "a calculated one from the Alexandria database"}, "ground_state": {"method": "r²SCAN", "program": "our DFT code", "energy_above_hull_meV_per_atom": 0, "magnetic_order": "none"}, "notes_on_the_results": {"notes": ["Within 1.5 eV of the Fermi level the density of states, per eV and atom and averaged over about 0.1 eV, is highest (1.03) at −1.30 eV. Within 1.5 eV of the Fermi level it is lowest (0.23) at −0.05 eV."]}, "run_times": {"this_property": ["Our DFT code, r²SCAN single point with density of states (20 atoms, 192 k-points, 1,127-point k-mesh for the density of states): 76 s on 16 vCPUs (Intel Xeon)."]}}